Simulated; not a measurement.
{"material": "amorphous Si₂N₂O", "defect": "Al in place of Si", "method": "These results are calculated by density functional theory, in the hybrid HSE06 unless a key names another functional. The film is modelled by 6 periodic cells, with no surface, which were chosen from 32 for a low energy, a wide gap and few dangling bonds. First the learned potential PET-MAD-S 1.6 quenched 1 from the melt at about 60 K/ps, with springs to keep hot anions from pairing; learned NEP potentials quenched 5 from the melt at about 4 K/ps and a chosen density, with springs against gas molecules, and the learned PET-MAD-S 1.6 annealed those. r²SCAN then aged each by keeping whichever of over 100 local disturbances lowered it, and r²SCAN+rVV10 relaxed it to zero stress. Plain r²SCAN then relaxed its atoms once more. Each site is a random Si atom of a cell. The film only relaxes about the defect, and isn't melted or annealed with it, so an impurity that was there during growth may be bonded otherwise. Our plane-wave PAW DFT code relaxed each charge at fixed volume and spin, first in r²SCAN (500 eV) from distorted starts and from the neighbouring charges' structures, and then in HSE06 (450 eV) from the best of those, at the k-point (¼, ¼, ¼), with Γ too for the band edges. Spin–orbit coupling and zero-point motion are left out. Charged cells have Kumagai and Oba's correction, and vertical levels that of Gake et al., both in our own code, with the film's dielectric constants from perturbation theory in r²SCAN, at Γ in one to three of its cells.", "known_error": "In our tests, mostly on vacancies, H and main-group guests in oxides and nitrides, a site's thermodynamic level in HSE06 moved by 0.05 eV in VASP at the same structures (root mean square), by 0.2 in a cell four times as large, and by 0.2 with 60% more starts, which moved a mean of six sites by 0.1. Most hardly moved, and a few by 1 eV or more. Those starts moved HSE06's vertical levels by 0.4 eV, and formation energies in both HSE06 and r²SCAN by 0.2, apart from two sites in Si₃N₄. Where we compared them, HSE06's gaps of such cells lay from about 1.5 eV under measured ones (SiO₂ and AlN) to about 1 over (Nb₂O₅), so whether a level near an edge is in a real film's gap isn't settled.", "check_against_measurements": "We found no measured level of an identified defect in an amorphous nitride. In HSE06, eleven vertical levels in amorphous oxides were 0.9 eV from measured absorption, photoemission and detrapping energies (root mean square), which misses our bar of 0.6, though an absorption also has the attraction that these leave out. The error in a change was 1.2 eV, against 2.1 for predicting none. HSE06's thermodynamic levels in two silicate glasses failed against redox potentials in melts: under 80% of pairs were in order, and changes were worse than predicting none. A melt compensates each charge and these cells don't, and the errors follow the defect's charge, by about 1 eV for each unit.", "definitions": "A level is the Fermi level at which two relaxed charges are equal in energy, whatever barrier lies between them. A vertical level keeps the atoms of its first charge, and has no attraction between electron and hole. Each method's edges are its own highest filled and lowest empty levels of the same cell with nothing added. They can be tail states, and they and the film's own traps can lie on the miscoordinated atoms that a fast quench leaves. U is the level at which a charge gains an electron less that at which it loses one. It is given only at sites where every carrier is on or beside the defect, and the spin on the Al changes in both steps with no bond between anions made or broken, so its mean needn't be the difference of the mean levels. A carrier counts as spread if under about half of it lies in a sphere of 15 atoms' volume. So small a cell can't hold a shallow, hydrogen-like state. A state with no unpaired electron is spin-restricted. Each method has its own state of each charge, which is the lowest that it found, except that one with a spread carrier has to be 0.7 eV lower to count, and one with a carrier trapped elsewhere 0.5 eV. Charges that weren't tried can be lower, as the film itself can trap further carriers. A bond is any contact within 0.45 Å of the covalent radii's sum that no third atom bridges at over 80°. Formation energies have the Fermi level at the method's own valence edge, and exchange atoms with fcc Al and Si. They leave out what the glass itself gained, where undoing the defect shows a gain. If the Al held all the change, its formal valence would be the charge plus 4. An atom's spin or share is that in its Voronoi cell.", "charges_tried": ["0", "−1"], "site": "1 of 6", "place_angstrom": [1.23, 8.39, 3.25], "bonds_of_the_Si_that_was_there_in_r2scan": "N at 1.69, N at 1.70, N at 1.73, N at 1.75 Å", "the_host_cells_atoms_by_number_of_bonds_in_r2scan": {"N": {"3": 44}, "O": {"2": 22}, "Si": {"4": 44}}, "structure_before_relaxing_made_from_the_r2scan_host": {"lattice_angstrom": [[11.022, -0.137, 0.061], [-0.137, 10.921, 0.035], [0.061, 0.035, 10.791]], "positions_angstrom": {"N1": [3.45, 0.89, 3.95], "N2": [7.99, 3.3, 9.17], "N3": [1.53, 9.65, 4.34], "N4": [6.12, 5.06, 7.89], "N5": [3.49, 0.44, 9.02], "N6": [10.26, 2.83, 3.14], "N7": [5.55, 7.4, 6.23], "N8": [6.37, 1.04, 4.39], "N9": [5.03, 4.61, 10.49], "N10": [3.64, 9.05, 10.58], "N11": [4.93, 0.68, 6.58], "N12": [4.88, 2.7, 8.5], "N13": [4.54, 2.79, 2.05], "N14": [6.62, 2.12, 0.44], "N15": [1.38, 8.79, 1.58], "N16": [0.16, 9.2, 6.72], "N17": [6.08, 4.74, 2.17], "N18": [4.64, 6.94, 9.14], "N19": [0.5, 1.02, 10.42], "N20": [4.67, 9.4, 4.94], "N21": [1.73, 7.89, 9.53], "N22": [10.86, 1.03, 7.78], "N23": [0.22, 6.28, 5.93], "N24": [6.95, 2.76, 6.6], "N25": [2.53, 2.38, 7.16], "N26": [7.3, 9.43, 4.46], "N27": [10.36, 9.59, 9.31], "N28": [8.84, 5.11, 7.34], "N29": [10.56, 7.89, 3.03], "N30": [3.05, 0.75, 0.91], "N31": [2.53, 7.8, 6.18], "N32": [8.3, 6.75, 2.13], "N33": [10.37, 7.36, 0.24], "N34": [9.1, 0.98, 10.05], "N35": [9.21, 7.87, 5.26], "N36": [0.75, 1.43, 5.12], "N37": [8.6, 5.72, 10.04], "N38": [2.05, 6.96, 3.7], "N39": [0.64, 3.85, 7.04], "N40": [9.26, 0.19, 4.24], "N41": [9.79, 4.44, 0.94], "N42": [3.1, 6.57, 0.95], "N43": [4.09, 9.12, 7.78], "N44": [10.11, 7.2, 8.21], "O45": [8.88, 10.09, 6.84], "O46": [9.87, 9.85, 1.2], "O47": [10.54, 3.34, 9.5], "O48": [2.37, 10.61, 6.56], "O49": [6.84, 0.93, 8.58], "O50": [6.06, 7.17, 3.55], "O51": [3.49, 4.93, 3.18], "O52": [5.25, 3.57, 4.64], "O53": [3.29, 4.76, 8.22], "O54": [2.64, 5.07, 5.75], "O55": [0.96, 5.16, 2.22], "O56": [7.74, 3.3, 3.99], "O57": [2.48, 2.73, 9.91], "O58": [1.22, 2.88, 1.32], "O59": [0.76, 0.7, 2.84], "O60": [7.61, 0.08, 2.02], "O61": [5.17, 0.2, 2.26], "O62": [9.73, 3.52, 5.61], "O63": [5.55, 10.76, 10.72], "O64": [5.86, 6.99, 0.84], "O65": [9.43, 5.41, 3.97], "O66": [7.38, 7.38, 8.23], "Si67": [5.92, 6.76, 7.84], "Si68": [9.25, 3.81, 4.11], "Si69": [10.39, 4.69, 6.56], "Si70": [5.65, 3.52, 0.91], "Si71": [5.9, 1.73, 7.52], "Si72": [6.59, 2.67, 4.93], "Si73": [6.59, 6.4, 2.18], "Si74": [6.31, 0.56, 1.16], "Si75": [4.82, 4.06, 3.15], "Si76": [1.79, 0.45, 4.12], "Si77": [10.37, 7.54, 6.53], "Si78": [-0.01, 8.1, 9.4], "Si79": [3.89, 10.71, 10.58], "Si80": [7.62, 0.06, 3.66], "Si81": [3.29, 2.1, 8.67], "Si82": [8.79, 9.6, 5.28], "Si83": [3.92, 1.23, 2.32], "Si84": [9.26, 6.14, 0.75], "Si85": [4.81, 4.37, 8.78], "Si86": [4.87, 0.24, 4.88], "Si87": [9.22, 4.12, 10.12], "Si88": [6.03, 8.3, 4.73], "Si89": [10.08, 10.69, 10.61], "Si90": [1.87, 6.44, 5.35], "Si91": [4.15, 8.36, 6.25], "Si92": [1.65, 9.28, 5.99], "Si93": [9.28, 7.0, 3.66], "Si94": [0.86, 2.12, 6.69], "Si95": [7.5, 4.04, 7.65], "Si96": [10.61, 1.26, 3.86], "Si97": [2.34, 4.12, 7.06], "Si98": [3.67, 10.72, 7.55], "Si99": [4.69, 6.29, 10.82], "Si100": [10.53, 1.73, 9.34], "Si101": [10.69, 8.48, 1.47], "Si102": [2.33, 8.04, 0.41], "Si103": [8.66, 6.42, 8.5], "Si104": [7.6, 1.76, 9.76], "Si105": [0.05, 3.86, 1.82], "Si106": [10.28, 10.24, 7.7], "Si107": [1.76, 1.75, 0.3], "Si108": [2.42, 5.86, 2.42], "Si109": [3.47, 8.23, 9.07], "Al110": [1.23, 8.39, 3.25]}}, "gap_in_hse06_ev": 5.14, "gap_in_r2scan_ev": 4.16, "levels": [{"charges": "0/−1", "above_valence_edge_in_hse06_ev": 0.64, "below_conduction_edge_in_hse06_ev": 4.5, "above_valence_edge_in_r2scan_ev": 0.23, "notes_on_hse06": ["Here the spin changes on the atoms beside the Al, and hardly on the Al itself."]}], "vertical_levels": [{"from_charge": "0", "to_charge": "−1", "above_valence_edge_in_hse06_ev": 1.77, "below_conduction_edge_in_hse06_ev": 3.37}], "states_in_hse06": [{"charge": "0", "unpaired_electrons": 1, "carriers": "on or beside the defect", "lowest_of_the_charges_tried_at_fermi_levels": "below 0.64 eV", "formation_energy_in_r2scan_ev": 1.63, "bonds_of_the_added_Al": "N at 1.75, N at 1.82, N at 1.84, N at 1.88 Å", "atoms_with_most_spin": [{"atom": "N38", "spin": 0.74, "from_the_added_atom_angstrom": 1.9, "bonds": "Si at 1.77, Si at 1.78, Al at 1.88 Å"}], "other_minima": [{"uncorrected_energy_over_this_in_hse06_ev": -0.13, "unpaired_electrons": 1, "carriers": "some trapped elsewhere in the film"}, {"uncorrected_energy_over_this_in_hse06_ev": 0.17, "unpaired_electrons": 1}], "unpaired_electrons_tried_in_either_method": [1], "starts": {"HSE06": 3, "r²SCAN": 9}, "largest_force_ev_per_angstrom": 0.023, "relaxed_positions_of_atoms_that_moved_over_0.15_angstrom": {"N3": [1.59, 9.78, 4.39], "N15": [1.34, 8.86, 1.43]}}, {"charge": "−1", "unpaired_electrons": 0, "lowest_of_the_charges_tried_at_fermi_levels": "above 0.64 eV", "formation_energy_in_r2scan_ev": 1.86, "correction_included_in_hse06_ev": 0.28, "bonds_of_the_added_Al": "N at 1.78, N at 1.81, N at 1.84, N at 1.87 Å", "unpaired_electrons_tried_in_either_method": [0], "starts": {"HSE06": 1, "r²SCAN": 6}, "largest_force_ev_per_angstrom": 0.03}]}